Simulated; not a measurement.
{"film": "amorphous In–Ga–Zn oxide (In:Ga:Zn = 1:3:2)", "defect": "one added H", "method": "Plane-wave PAW DFT in VASP 6.6.1, with the potentials In_d, Ga_d_GW, Zn, O and H, at 450 eV, in a periodic amorphous cell of about 72 metal atoms, made self-consistent at the one k-point (¼, ¼, ¼). Each run begins with a rough one in PBEsol, which in a charged cell gives a BRMIX warning, as it starts from neutral atoms. Every run is a single point at a structure that r²SCAN relaxed in our DFT code, in a cell that a learned potential had quenched. A defect's structure is a minimum from a search about one site. It needn't be the lowest there, nor its charge the stable one. The cell has one defect for about 100 O, and a uniform background cancels any charge. Its O are matched to the perfect film's by the least movement, which also names any vacant site, and a distance from the defect is from the nearest of that site and its H. r²SCAN and LAK are meta-GGAs, and HSE06 is a screened hybrid. A shift is a core electron's binding energy, as XPS sees it, less its element's mean in the perfect cell. An initial-state shift has no hole, and is that of the depth of r²SCAN's 1s level, for the metals too. A shift with the hole comes from the cost in total energy of taking an electron from one atom's O 1s, In 3d, Ga 2p or Zn 2p shell and out of the cell, while the valence electrons relax, without spin, and the atoms and the other core electrons are held. That cost less the 1s level's depth is set against its mean over eight O, or two atoms of that metal, drawn at random from the perfect cell, and the difference is added to the initial-state shift. A defect's cell is aligned with the perfect one on the levels of the half of the atoms that lie furthest from the defect. The atoms described are any hydroxyl's O, the nearest metal to any H on metal and, where electrons are trapped, the nearby metal or pair of metals whose spheres gain most s electrons in r²SCAN. Beside an H, those must also match the metals that hold the electrons in our DFT code. If that leaves no O or no metal, the most changed one is added, which is that within 4 Å whose 1s level the defect moves most, up or down. In, Ga and Zn count as bonded to O within 2.65, 2.35 and 2.5 Å, and to H within 2.45, 2.2 and 2.25, and H to O within 1.3.", "film's_making": "The film is modelled by 8 cubic, periodic and stoichiometric cells of 168 atoms, with no surface and no hydrogen of their own. A learned potential cooled each from a melt, at 10 K/ps from 1,900 to 700 K, at no pressure. r²SCAN relaxed the cells to zero pressure, though a cube keeps a shear stress of about 1 GPa, and aged them: it put a vacancy (neutral, and +2) or a proton at each O, or a hydride beside each metal atom, relaxed, undid that and relaxed again, and kept any form that was over 0.04 eV lower with no O–O or metal–metal bond. A wider search can still find lower ones. A sputtered or ALD film isn't made so, and its structure may differ.", "known_errors": "An initial-state shift can have the wrong sign beside a defect: in our first 450 or so defects, r²SCAN's hole added 0.4 to 1.0 eV at a hydroxyl, and took 0.3 to 1.0 eV from a metal with trapped electrons, 0.2 ± 0.1 from a hydride's metal and 0.1 ± 0.2 from an O beside a vacancy. Beside a charged defect that was alone, with no free carriers, the shifts would be roughly 0.2 eV higher for each positive charge and lower for each negative one, which can be 100% of them, and that isn't added. The few drawn atoms leave the zero of the shifts with a hole unsure by about 0.04 eV, or 8% of a shift of 0.5 eV. In five defects' cells, a cutoff of 600 eV or four k-points moved r²SCAN's shifts by at most 0.01 eV, or 2% of their mean size. Between gases, such shifts were within about 5% of those of PySCF with all electrons, though each metal had only two or three gases. No larger cell was tried, and no second code has repeated a film.", "lab_check": "Against hydroxyls' measured O 1s shifts in eight crystalline hydroxides and oxyhydroxides, r²SCAN's were 14% (0.16 eV) off on average, mostly too small, which passes our bar of 25%. LAK's and HSE06's were 12% off. In amorphous InGaZnO₄, ZnGa₂O₄ and ZnAl₂O₄, seven separations of O 1s from a metal's line, less the same in that metal's own oxide, were 92% (0.23 eV) off in r²SCAN, which misses that bar, though the sources themselves scatter by 0.1 to 0.3 eV. The shifts of metal–metal bonds in GaSe and InSe had the right sign and were 33% too small, but are too few for a test. No shift at a vacancy or a hydride was checked.", "series": "XPS shifts: added H atoms in amorphous In–Ga–Zn oxide (In:Ga:Zn = 1:3:2)", "cell": {"name": "cell 8, site 94", "atoms_with_no_defect": "In12 Ga36 Zn24 O96", "side_Å": 12.84, "film's_density_g/cm³": 5.48}, "charge": "−1", "hydrogen_is": "a hydroxyl", "atoms_within_4_Å_of_the_defect_or_described_below,_by_their_numbers_in_this_cell,_xyz_in_Å": "H 168: 0.00 0.00 0.00; O 107: -0.82 0.54 0.01; O 158: 1.43 -1.08 0.76; Ga 43: -1.89 -0.81 1.11; Zn 55: 1.14 1.70 -1.32; O 79: -1.26 -2.28 0.15; O 85: 1.74 1.98 0.60; Zn 56: -1.82 1.02 -1.78; In 5: -0.28 2.52 1.14; Ga 22: 0.43 -2.64 0.91; Zn 66: 1.91 0.58 2.00; O 163: 2.40 0.19 -1.66; O 166: 0.14 1.28 2.76; O 115: -0.15 1.22 -2.80; Ga 21: 2.90 -1.04 -0.40; O 82: -0.39 3.28 -0.87; O 94: -3.50 -0.24 0.49; In 7: -0.89 -0.59 3.46; Zn 52: -2.06 -2.48 -1.72; Zn 68: -0.08 -0.74 -3.67; O 125: -2.77 -0.52 -2.48; O 127: -0.03 -2.77 2.73; O 92: -2.48 2.86 1.16", "about_this_form": ["A wider search in r²SCAN has since found a lower form at this site and charge.", "Its H is bonded as at charge +1, and metals nearby trap the two further electrons. Except in Ga-rich films with no In, such forms nearly always lie over their site's form at +1 in HSE06, even with the Fermi level at the conduction edge.", "The film doesn't go back once this defect is undone, so its changes include a lasting rearrangement."], "atoms": [{"line": "O 1s of atom 107", "is": "a hydroxyl's O", "neighbours_(and_how_many_O_each_metal_has)": "Ga at 2.05 Å (3 O), Zn at 2.11 Å (4 O), In at 2.34 Å (6 O); H at 0.983 Å", "from_the_defect_Å": 0.98, "in_the_perfect_film": "Ga at 1.86 Å (4 O), Zn at 1.94 Å (4 O), Zn at 2.02 Å (5 O), In at 2.26 Å (6 O)", "moved_from_there_Å": 0.82, "initial-state_shift_in_r²SCAN_eV": 1.03, "of_which_the_change_from_the_perfect_film_eV": 1.09, "shift_with_the_hole_eV": {"r²SCAN": 1.38, "LAK": 1.53, "HSE06": 1.4}}, {"line": "Ga 2p of atom 43", "is": "a metal with a share of the trapped electrons", "neighbours": "O at 1.82, 1.86 and 2.05 Å; nearest metal In at 2.57 Å", "from_the_defect_Å": 2.34, "in_the_perfect_film": "O at 1.82, 1.84, 1.84 and 1.86 Å; nearest metal Ga at 2.94 Å", "moved_from_there_Å": 1.0, "s_electrons_gained_in_r²SCAN": 0.11, "initial-state_shift_in_r²SCAN_eV": 0.27, "of_which_the_change_from_the_perfect_film_eV": 0.55, "shift_with_the_hole_eV": {"r²SCAN": -0.21, "LAK": -0.24, "HSE06": -0.22}}, {"line": "In 3d of atom 7", "is": "a metal with a share of the trapped electrons", "neighbours": "O at 2.23, 2.24, 2.25, 2.25 and 2.46 Å; nearest metal Ga at 2.57 Å", "from_the_defect_Å": 3.62, "in_the_perfect_film": "O at 2.05, 2.09, 2.13, 2.15 and 2.15 Å; nearest metal Ga at 2.92 Å", "moved_from_there_Å": 0.37, "s_electrons_gained_in_r²SCAN": 0.1, "initial-state_shift_in_r²SCAN_eV": 0.41, "of_which_the_change_from_the_perfect_film_eV": 0.3, "shift_with_the_hole_eV": {"r²SCAN": 0.03, "LAK": 0.04, "HSE06": -0.04}}], "other_atoms_within_4_Å": {"columns": "the atom (and its neighbours), its distance from the defect in Å, its initial-state shift in r²SCAN, and the change in that from the perfect film, in eV", "rows": ["O 158 (Ga2Zn) 1.94 0.27 0.20", "Zn 55 (4 O) 2.43 0.73 0.71", "O 79 (Ga2Zn) 2.61 0.09 0.11", "O 85 (InZn3, was InZn2) 2.70 0.02 0.41", "Zn 56 (4 O, was 5 O) 2.74 0.11 0.34", "In 5 (6 O) 2.78 -0.02 -0.26", "Ga 22 (4 O) 2.82 0.19 0.23", "Zn 66 (4 O) 2.82 0.23 -0.10", "O 163 (Ga2Zn) 2.93 0.22 -0.03", "O 166 (In2Zn2, was In2Ga) 3.05 -0.38 -0.18", "O 115 (GaZn3) 3.06 0.20 0.31", "Ga 21 (4 O) 3.10 0.00 0.10", "O 82 (In2GaZn) 3.42 0.25 0.44", "O 94 (InGa2) 3.54 -0.02 0.22", "Zn 52 (5 O, was 4 O) 3.65 -0.09 0.29", "Zn 68 (4 O) 3.74 0.03 0.43", "O 125 (In2Zn2) 3.75 -0.35 0.18", "O 127 (In2GaZn, was In2Ga) 3.89 0.16 -0.19", "O 92 (In2Ga2) 3.96 0.28 0.06"]}, "initial-state_shifts_in_r²SCAN_of_the_cell's_95_O_other_than_a_hydroxyl's": {"mean_change_from_the_perfect_film_of_the_11_within_4_Å_eV": 0.14, "greatest_eV": {"here": 0.85, "at_the_same_sites_in_the_perfect_film": 1.0}, "number_over_+0.8_eV": {"here": 2, "at_the_same_sites_in_the_perfect_film": 2}}, "rough_addition_to_the_shifts_beside_the_defect_if_it_were_alone,_with_no_background_or_free_carriers,_as_a_point_charge_in_the_film's_calculated_static_permittivity_eV": -0.23, "mean_seconds_for_one_hole_on_16_vCPUs,_with_the_last_two_starting_from_r²SCAN's_orbitals": {"the start in PBEsol": 255, "r²SCAN": 478, "LAK": 468, "HSE06": 2740}, "run_times": ["r²SCAN ground state, with core levels and field gradients, in VASP, 2 runs (168 to 169 atoms): 708 to 898 s each on 16 vCPUs (AMD EPYC, Intel Xeon).", "single points with a core hole in r²SCAN, then LAK, then HSE06, in VASP, 3 runs (169 atoms): 3,764 to 4,188 s each on 16 vCPUs (AMD EPYC).", "LAK ground state, with core levels and field gradients, in VASP (169 atoms): 832 s on 16 vCPUs (Intel Xeon).", "HSE06 ground state, with core levels and field gradients, in VASP (169 atoms): 3,332 s on 16 vCPUs (Intel Xeon)."]}